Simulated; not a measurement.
{"formula": "Zr4TaIn3", "space_group": "I4/mmm", "property": "orbital make-up of the electronic states", "method": {"name": "r²SCAN, with Löwdin's projections of the states", "program": "our DFT code", "known_error": "In our tests on 61 crystals, our DFT code and VASP agreed within 0.05 eV on a centre and 1 point on a share nine times in ten, but another choice of orbitals often changes a share by 10 to 60% of itself, and typically moves a centre by 0.1 eV, or by 0.3 for an early metal's d and 0.7 for a metal's p."}, "notes": ["Our DFT code projects the states on free atoms' orbitals, made orthogonal by Löwdin's method, and our own script averages over energy, so counts and shares are approximate.", "A shell's centre is the mean energy of the middle 80% of its filled states, over all its element's atoms, and its marks are the means around their 10% and 90% points. Its count includes its share of the bonds, so a formally empty shell has one too.", "Energies are from the Fermi level, and states are counted down to −17 eV. A shell may have gaps between its marks, so its centre is a mean and needn't be a level. Weight in a distant band can pull a mark far out, and the centre too.", "Densities of states are of both spins, and are converged to about 5%, except beside narrow peaks and in dips. Those at the Fermi level are averaged over about 0.1 eV, so beside a steep edge they take in its tail.", "The rest of the states lies in shells that aren't named, such as most elements' outer s, or in no orbital, as between the atoms. Most metals' empty p shells aren't projected on, so their neighbours' counts and shares take in part of that weight.", "These states are calculated without spin–orbit coupling, which would split In 5p and Ta 5d."], "values": {"filled_shells": {"Zr 4d": {"electrons_per_atom": 3.1, "centre_eV": -1.62, "lower_mark_eV": -4.5, "upper_mark_eV": -0.3}, "Ta 5d": {"electrons_per_atom": 4.1, "centre_eV": -1.17, "lower_mark_eV": -3.0, "upper_mark_eV": -0.4}, "In 5s": {"electrons_per_atom": 1.1, "centre_eV": -6.18, "lower_mark_eV": -7.8, "upper_mark_eV": -3.7}, "In 5p": {"electrons_per_atom": 2.3, "centre_eV": -2.47, "lower_mark_eV": -5.4, "upper_mark_eV": -0.7}}, "states_at_the_fermi_level_per_eV_per_atom": 0.33, "mean_states_per_eV_per_atom_in_ranges_from_the_fermi_level": {"−1.5 to 0 eV": 0.97, "−0.3 to 0 eV": 0.75, "0 to 0.3 eV": 0.19, "0 to 1.5 eV": 0.77}, "shares_at_the_fermi_level_percent": {"Zr 4d": 74, "Ta 5d": 12, "In 5p": 9, "the rest": 5}, "states_at_the_fermi_level_per_eV_per_atom_of_its_element": {"Zr 4d": 0.49, "Ta 5d": 0.33, "In 5s": 0.003, "In 5p": 0.078}}, "structure": {"cell": {"a": 4.833, "c": 14.754}, "sites": [["Zr", "8g", 0, 0.5, 0.1201], ["Ta", "2a", 0, 0, 0], ["In", "2b", 0, 0, 0.5], ["In", "4e", 0, 0, 0.2443]], "relaxed_in": "r²SCAN", "starting_structure": "a calculated one from the Alexandria database"}, "ground_state": {"method": "r²SCAN", "program": "our DFT code", "energy_above_hull_meV_per_atom": 59, "magnetic_order": "none"}, "notes_on_the_results": {"notes": ["Within 1.5 eV of the Fermi level the density of states, per eV and atom and averaged over about 0.1 eV, is highest (1.36) at −0.55 eV. It stays above half of that from −1.38 to −0.12 eV. Within 1.5 eV of the Fermi level it is lowest (0.16) at +0.15 eV."]}, "run_times": {"this_property": ["Our DFT code, r²SCAN single point with density of states (8 atoms, 8×8×8 k-mesh, 14×14×14 k-mesh for the density of states): 16 s on 16 vCPUs (AMD EPYC)."]}}